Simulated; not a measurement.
{"step": "MoF2* → MoF* + F*", "face": "β-Mo₂N(001)", "about": "Part of a network of reactions for the thermal atomic layer deposition of Mo2N on itself. The slab was cut from the crystal at rev-vdW-DF2's lattice (a = 4.244, c = 7.987 Å), and is 10.3 Å thick, with its lowest 67% of atoms held and Mo and N outermost. In rev-vdW-DF2 it had the lowest surface energy of 12 endings with the film's own formula, of 8 low-index faces that aren't polar, each in its smallest cell. In rev-vdW-DF2's tests of this slab with Cl, CO and an adatom, a finer k-mesh than the energies' moved an energy of adsorption by up to 0.03 eV (1.3%), a wider cell (where the site was the same) by 0.01 eV (0.4%), and more held layers by 0.01 eV (0.6%), where the percentages are of those energies' mean size. In rev-vdW-DF2 3.5% of the bulk crystal's phonon modes are imaginary, down to 125i cm⁻¹, so it may distort, though this slab didn't. By that functional's static energies this ending would take up more N wherever the film is stable, so a lone fragment here binds to a face that would probably be partly covered. Vibrations are taken on a rigid slab, so by the reduced mass the stretch of a bond to one of its N, other than H's, can be a quarter or more too low. The film is taken to be this form of the crystal, though it may grow in another, or be amorphous.", "method": "Plane-wave PAW DFT in our DFT code. rev-vdW-DF2 made the structures and vibrations, from starts that learned potentials proposed, and r²SCAN+rVV10, optB88-vdW and RPBE are single points on those structures. optB88-vdW is close kin to rev-vdW-DF2, so their agreement shows little, and RPBE has no dispersion, so it binds large fragments too weakly. A star marks what is adsorbed. Each fragment is alone in its cell on a clean face, where a film that grows is crowded and rough. Energies are electronic, with no zero-point energy unless they say so. The slab is Mo72N36, with its lowest 72 atoms held, in a cell of 1.08 nm² by 27.5 Å, with a dipole correction. Its k-mesh is 2×2 shifted for structures and 3×3 shifted for energies, which are extrapolated from a Gaussian smearing of 0.2 eV. Each energy had a search for lower electronic states. rev-vdW-DF2's also tested for a magnet, and the other methods have spin only where it found one. Wavenumbers are with the slab held still, so by the reduced mass the stretch of a bond to one of its atoms is too low, by up to about half where that atom is much the lighter. Reactants and products are each at their lowest found, and apart, from runs that aren't among those timed here. Atoms count as bonded within 1.22 times the sum of their covalent radii plus 0.1 Å, and hollows of different stacking aren't told apart.", "search": "The learned potential PET-MAD began 18 scans and 40 guesses with the bonds half made, and refined the lowest, which it also tried at 24 other places. Another learned potential climbed from 32 copies of the lowest tops. DFT tried 2 of the lowest paths, and a lower one may exist. Moves between sites and conformers are taken to be faster than the step. One calculator jumped between all these structures, which is the likely cause of any warning on its trajectory's energy.", "known_errors": ["Against 15 barriers of small molecules on Ru, Rh, Ir and NiAl, derived from measurements (three are those of functionals that match molecular beams, one of them RPBE), the mean absolute error was 0.41 eV (46% of the mean size) in rev-vdW-DF2, 0.50 (55%) in r²SCAN+rVV10, 0.35 (39%) in optB88-vdW and 0.16 (18%) in RPBE. On average rev-vdW-DF2 put the 7 from the gas 0.56 eV (77%) too low, the 5 splittings on the surface 0.29 eV (31%) too low and the 3 recombinations 0.28 eV (22%) too high. In rev-vdW-DF2, 29 differences between them of over 0.2 eV (0.87 on average) were 58% off, and 86% had the right sign. So rev-vdW-DF2 missed our pass mark (0.2 eV and 25%, with differences under 50% off and 85% right in sign). RPBE met it. Trends between faces are barely tested. No measured case had a halogen, a precursor or a large ligand, or was on Mo or a silicide.", "In all 26 whole reactions that were checked against tabulated enthalpies (of metal halides, carbonyls and RuO₄), all four methods put the way from the gaseous precursor to the film too far uphill, by a mean 1.6 to 1.9 eV a molecule (47% to 57% of the mean size). Their spread doesn't show this error, and how it's shared among the steps is unknown.", "A random 162 steps were searched again on PET-MAD alone, about three times as hard and from another seed. In rev-vdW-DF2 its top was over 0.1 eV lower (about 14% of a typical barrier) in 24, and that much higher in 11. Only 10 of the lower ones were converged saddles that lead to the products, and those were at most 0.5 eV lower.", "As a test of the program alone, VASP made r²SCAN+rVV10 single points on the same structures for 1099 steps of smaller fragments without spin. Its barriers differed from our DFT code's by a mean 0.004 eV (0.6% of their mean size), and by at most 0.03."], "outcome": "The top is a saddle that was converged on DFT's forces, with a negative curvature along its mode. DFT relaxations from its two sides gave the structures before and after it. Those could stop at 0.05 eV/Å, so either may be a shelf and no true minimum.", "top_above_the_reactants_eV": {"rev-vdW-DF2": 0.69, "r²SCAN+rVV10": 0.76, "optB88-vdW": 0.74, "RPBE": 0.51, "range": "0.25 eV, 37% of their mean size (0.07 eV without RPBE)"}, "reaction_energy_eV": {"rev-vdW-DF2": 0.26, "r²SCAN+rVV10": 0.34, "optB88-vdW": 0.31, "RPBE": 0.02, "range": "0.32 eV, 138% of their mean size (0.08 eV without RPBE)", "signs": "too near zero to tell"}, "rates": {"about": "By transition-state theory, at kT/h over the highest in free energy of the top and the two sides, with no tunnelling, diffusion or count of equivalent paths. Where two fragments meet, a constant is per site, and is to be multiplied by both coverages. The adsorbate's atoms vibrate harmonically on a rigid slab, with imaginary modes and those under 50 cm⁻¹ raised to that, which understates the entropy of what is loosely bound.", "°C": [200, 300, 400], "forward": {"rev-vdW-DF2_zero_point_change_to_the_top_eV": -0.03, "rev-vdW-DF2_prefactor_over_the_top_at_300_°C_per_s": "3.5e+13", "log10_rate_constant_per_s": {"rev-vdW-DF2": [6.5, 7.8, 8.7], "r²SCAN+rVV10": [5.7, 7.1, 8.1], "optB88-vdW": [6.0, 7.3, 8.3], "RPBE": [8.4, 9.4, 10.0], "range": [2.7, 2.3, 1.9], "range_without_RPBE": [0.8, 0.7, 0.6]}}, "backward": {"rev-vdW-DF2_zero_point_change_to_the_top_eV": -0.01, "rev-vdW-DF2_prefactor_over_the_top_at_300_°C_per_s": "2.4e+12", "log10_rate_constant_per_s": {"rev-vdW-DF2": [7.9, 8.7, 9.2], "r²SCAN+rVV10": [7.9, 8.7, 9.3], "optB88-vdW": [7.9, 8.7, 9.2], "RPBE": [7.3, 8.2, 8.9], "range": [0.6, 0.5, 0.4], "range_without_RPBE": [0.0, 0.0, 0.1]}}}, "in_rev-vdW-DF2": {"apart": {"MoF2*": "Mo to 4 Mo; F to 1 Mo (×2)", "MoF*": "Mo to 5 Mo", "F*": "F to 1 Mo"}, "along_the_path": {"before": {"eV_against_the_top_on_the_structures_mesh": -0.33, "parting_Mo1–F2_Å": 2.02, "bonded": "Mo to 4 Mo; F to 1 Mo"}, "top": {"eV_against_the_top_on_the_structures_mesh": 0.0, "parting_Mo1–F2_Å": 2.72, "bonded": "Mo to 5 Mo; F to 1 Mo"}, "after": {"eV_against_the_top_on_the_structures_mesh": -0.01, "parting_Mo1–F2_Å": 3.06, "bonded": "Mo to 5 Mo; F to 1 Mo"}}, "at_the_top": {"bonds_to_the_slab_Å": {"Mo1–Mo(s)": [2.5, 2.59, 2.6, 2.62, 3.31], "F2–Mo(s)": [1.98]}, "own_bonds_Å": {"Mo1–F3": 1.88}, "bader_charge_e": -0.63, "bader_charges_e": {"Mo1": 0.69, "F2": -0.69, "F3": -0.63}, "work_function_eV": {"clean": 4.15, "with_it": 5.11}, "d_band_centre_of_the_bonded_atoms_when_clean_eV": -0.33, "largest_move_of_a_slab_atom_Å": 0.13, "wavenumbers_cm-1": "33i 57 88 144 152 156 180 474 627", "structure_Å": "Mo1 0.00 0.00 1.26; F2 1.89 -1.90 1.76; F3 -0.13 0.14 3.14; Mo(s) 0.06 -0.07 -2.04; Mo(s) -1.43 -1.54 -0.26; Mo(s) 1.54 1.41 -0.27; Mo(s) -1.43 1.43 -0.21; Mo(s) 1.54 -1.57 -0.16"}}, "run_times": ["a search for a fragment's poses with the learned potential PET-MAD (111 atoms): 723 s on 16 vCPUs (AMD EPYC).", "a search for a step's saddles with the learned potential PET-MAD (111 atoms): 1,108 s on 16 vCPUs (AMD EPYC).", "rev-vdW-DF2 search for a saddle and its ends in our DFT code, with the learned potential PET-MAD choosing the steps, 2 runs (111 atoms): 906 to 1,211 s each on 16 vCPUs (AMD EPYC, Intel Xeon).", "rev-vdW-DF2 relaxation of a slab in our DFT code (108 atoms): 56 s on 16 vCPUs (AMD EPYC).", "rev-vdW-DF2 single point on a slab in our DFT code, with a search for lower electronic states, 3 runs (108 to 111 atoms): 31 to 1,487 s each on 16 vCPUs (AMD EPYC, Intel Xeon).", "r²SCAN+rVV10 single point on a slab in our DFT code, with a search for lower electronic states, 2 runs (108 to 111 atoms): 227 to 718 s each on 16 vCPUs (AMD EPYC, Intel Xeon).", "optB88-vdW single point on a slab in our DFT code, with a search for lower electronic states, 2 runs (108 to 111 atoms): 95 to 133 s each on 16 vCPUs (Intel Xeon).", "RPBE single point on a slab in our DFT code, with a search for lower electronic states, 2 runs (108 to 111 atoms): 122 to 204 s each on 16 vCPUs (Intel Xeon).", "searches for saddles and their ends with a learned potential, and not DFT (111 atoms): 23 s on one shared H100.", "rev-vdW-DF2 force constants of an adsorbate by finite differences in our DFT code (111 atoms): 449 s on 16 vCPUs (Intel Xeon)."]}